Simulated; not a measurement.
{"formula": "GaAlAs2", "space_group": "P-4m2", "property": "relaxed structure and formation energy", "method": {"name": "r²SCAN", "program": "dft", "known_error": "On compounds other than oxides and halides in our tests, it missed measured formation enthalpies by 0.06 eV per atom and volumes by 1.6% on average."}, "notes": ["A learned potential took the relaxation's first steps, and DFT finished it. No distortion of lower symmetry was looked for, except any that an order of spins or orbitals brings, so the crystal may be unstable against one.", "The hull is built from a list of measured and predicted phases of these elements, in the same method. Most of those were relaxed by a learned potential and then loosely by DFT, which in a few left the potential's cell as it was.", "The gap in r²SCAN is typically 20 to 30% too narrow, by our tests."], "structure": {"cell": {"a": 4.014, "c": 5.667}, "sites": [["Ga", "1a", 0, 0, 0], ["Al", "1c", 0.5, 0.5, 0.5], ["As", "2g", 0, 0.5, 0.2506]], "relaxed_in": "r²SCAN", "before_relaxation": {"source": "a calculated one from the Open Quantum Materials Database", "space_group": "P-4m2", "cell": {"a": 4.058, "c": 5.737}, "sites": [["Ga", "1a", 0, 0, 0], ["Al", "1c", 0.5, 0.5, 0.5], ["As", "2g", 0, 0.5, 0.2513]]}}, "values": {"formation_energy_eV_per_atom": -0.536, "energy_above_hull_meV_per_atom": 4, "cohesive_energy_eV_per_atom": 3.58, "band_gap_eV": 1.47, "gap_is_direct": false, "least_direct_gap_eV": 1.55, "density_g_per_cm3": 4.48, "volume_Å3_per_atom": 22.82, "magnetic_order": "none", "dimensions_of_bonding": 3, "is_polar": false, "nearest_neighbours_Å": {"Al–As": 2.45, "Ga–As": 2.46}, "neighbours": {"Ga": "4 As at 2.46 Å [GaAs₄ tetrahedron]", "Al": "4 As at 2.45 Å [AlAs₄ tetrahedron]", "As": "2 Al at 2.45 Å and 2 Ga at 2.46 Å"}, "lowest_mixture_of_other_formulas": [{"formula": "AlAs", "space_group": "F-43m", "share_of_atoms": 0.5, "formation_energy_eV_per_atom": -0.626, "structure_is_from": "the Materials Project"}, {"formula": "GaAs", "space_group": "F-43m", "share_of_atoms": 0.5, "formation_energy_eV_per_atom": -0.454, "structure_is_from": "the Materials Project"}], "energy_above_that_mixture_meV_per_atom": 4}, "notes_on_the_results": {"notes": ["The formation energy is relative to α-Ga, fcc Al and black As (not its usual form).", "Another structure of this formula, one from the Materials Project in space group R3m, lies 1 meV per atom below the crystal, which counts as a tie, and has nearly the same volume.", "No moments survive from a start with parallel spins.", "The band gap is indirect, from Γ to R. The least direct gap lies at Γ."]}, "run_times": {"relaxation_and_ground_state": ["The learned potential PET-MAD, first guess at the structure, which DFT may not use (4 atoms): 12 s on 4 vCPUs (Intel Xeon).", "r²SCAN single point, 2 runs (4 atoms): 5 s (392 k-points) and 7 s (96 k-points, spin-polarised) on 4 vCPUs (AMD EPYC).", "r²SCAN relaxation (4 atoms, 96 k-points, 3 steps): 4 s on 4 vCPUs (AMD EPYC).", "r²SCAN single point with band energies, 2 runs (4 atoms, 96 k-points): 5 s (bands at 7 k-points) and 10 s (bands at 76 k-points) on 4 vCPUs.", "Together these used 2.9 vCPU-minutes."]}}